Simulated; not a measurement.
{"formula": "MnPS3", "space_group": "C2/m", "property": "dielectric response", "method": {"name": "PBEsol+U (U = 3.9 eV on Mn) perturbation theory, at 0 K, in its magnetic order", "program": "dft", "known_error": "In our tests of PBEsol on magnetic insulators, nearly all with a U, the electronic permittivity was typically 17% above the measured one (17 crystals, whose mean errors ran from 5 to 40%), and the static one typically 15% off, mostly too high, and at worst by about 43% (19, many measured at room temperature), but no tested crystal was made of layers or chains."}, "notes": ["The indices and the reflectance, at normal incidence, hold well below the gap and above the vibrations, and the polarisability is by Clausius and Mossotti's relation. A single permittivity is a mean over directions, and the single index and the reflectance follow from the mean electronic permittivity. The principal indices are listed lowest first, and the birefringence is their spread.", "Tensors have x along a and y in the plane of a and b, and a Born tensor is that of the atom at its site's listed position, with a row for each direction of the field. An element's sites are numbered in the structure's order.", "The listed frequencies are harmonic, at Γ and transverse, with each degenerate set given once. Stability away from Γ wasn't calculated.", "The remaining notes are on the crystal's structure and ground state.", "Without a U, the gap in r²SCAN+rVV10 of a compound with moments on an open d shell can be several times too narrow.", "r²SCAN+rVV10 can choose the wrong magnetic order, or give one to a crystal that really has none."], "structure": {"cell": {"a": 6.03, "b": 10.449, "c": 6.781, "beta": 107.02}, "sites": [["Mn", "4g", 0, 0.1673, 0], ["P", "4i", 0.4438, 0, 0.8305], ["S", "4i", 0.2558, 0, 0.248], ["S", "8j", 0.2449, 0.3373, 0.2497]], "relaxed_in": "r²SCAN+rVV10", "starting_structure": "a calculated one from the Materials Project"}, "values": {"static_permittivity": 9.35, "electronic_permittivity": 5.97, "ionic_permittivity": 3.38, "refractive_index": 2.44, "principal_refractive_indices": [2.042, 2.621, 2.621], "birefringence": 0.579, "reflectance_below_the_gap": 0.176, "electronic_polarisability_Å3_per_formula_unit": 15.7, "static_permittivity_tensor": [[11.7, 0, 0], [0, 11.7, 0], [0, 0, 4.55]], "electronic_permittivity_tensor": [[6.87, 0, -0.02], [0, 6.87, 0], [-0.02, 0, 4.17]], "born_charges_e": [{"site": "Mn", "mean": 2.13, "tensor": [[2.62, 0, 0], [0, 2.63, 0], [0.01, 0, 1.14]]}, {"site": "P", "mean": 2.22, "tensor": [[2.98, 0, -0.03], [0, 2.99, 0], [-0.04, 0, 0.69]]}, {"site": "S1", "mean": -1.46, "tensor": [[-2.38, 0, -0.14], [0, -1.35, 0], [0.07, 0, -0.65]]}, {"site": "S2", "mean": -1.45, "tensor": [[-1.61, 0.47, 0.09], [0.46, -2.13, -0.14], [-0.02, 0.04, -0.59]]}], "infrared_active_frequencies_cm-1": [147, 149, 149, 179, 179, 181, 240, 241, 303, 435, 557, 558], "permittivity_that_each_adds": [0.07, 0.57, 0.56, 0.38, 0.6, 0.26, 0.18, 0.17, 0.08, 0.02, 0.24, 0.24], "other_optical_frequencies_cm-1": [60, 109, 109, 146, 146, 196, 214, 216, 232, 259, 260, 368, 554, 555, 558], "highest_polar_longitudinal_frequency_cm-1": 589}, "measured": ["Measured: highest zone-centre phonon 581 cm⁻¹ (monoclinic layered, single crystal, 300 K, Raman scattering).", "Measured: highest zone-centre phonon 580.2 cm⁻¹ (monoclinic layered, single crystal, 300 K, Raman)."], "ground_state": {"method": "r²SCAN+rVV10", "program": "dft", "energy_above_hull_meV_per_atom": 0, "magnetic_order": "antiferromagnetic"}, "notes_on_the_results": {"notes": ["Perturbation theory here doesn't take r²SCAN+rVV10 with spin, so the crystal was relaxed again in PBEsol+U, with a U of 3.9 eV on Mn. These results are for that crystal, and the structure that is given is the one from which it began. The new cell is 3.5% larger, and its gap on the k-mesh is 2.25 eV.", "Light that passes straight through the layers has indices of 2.621 and 2.621, which differ by 0.000.", "Of the 3.38 that the ions add to the mean permittivity, 0.60 comes from the vibration at 179 cm⁻¹ (kinetic energy 89% S and 11% Mn), 0.57 from that at 149 cm⁻¹ (55% Mn, 32% S and 13% P) and 0.56 from that at 149 cm⁻¹ (55% Mn, 30% S and 15% P). The polar vibrations' mean frequency, weighted by what each adds and taken over inverse squares, is 184 cm⁻¹.", "The lowest optical vibration's kinetic energy is 60% Mn and 40% S, and the highest one's 61% P and 39% S.", "The structure's symmetry forbids piezoelectricity."]}, "run_times": {"this_property": ["PBEsol+U single point (10 atoms, 48 k-points, spin-polarised): 16 s on 4 vCPUs (Intel Xeon).", "PBEsol+U relaxation (10 atoms, 48 k-points, spin-polarised, 9 steps): 2.7 min on 4 vCPUs (Intel Xeon).", "PBEsol+U relaxation (10 atoms, 180 k-points, spin-polarised, 2 steps): 19 s on 16 vCPUs (AMD EPYC).", "PBEsol+U single point with band energies, 2 runs (10 atoms, 180 k-points, spin-polarised): 13 s (bands at 33 k-points) and 22 s (bands at 99 k-points) on 16 vCPUs (AMD EPYC).", "PBEsol+U single point with band energies (10 atoms, 180 k-points, bands at 11 k-points, spin-polarised): 52 s on 4 vCPUs (Intel Xeon).", "PBEsol+U DFPT Γ-point phonons, permittivity and Born charges with their ground state (10 atoms, 80 k-points, 96-point k-mesh for the field's response in a reduced basis, spin-polarised): 4.3 min on 16 vCPUs (AMD EPYC).", "Together these used 99 vCPU-minutes."]}}